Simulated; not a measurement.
{"formula": "Ni2MnSn", "space_group": "Fm-3m", "property": "magnetocrystalline anisotropy and orbital moments", "method": {"name": "r²SCAN with spin–orbit coupling, by second variation with a local stand-in for r²SCAN's exchange–correlation kernel in the spins' response", "program": "dft", "known_error": "We haven't tested its orbital moments against measurements."}, "notes": ["Orbital moments are means over a site's atoms, within atomic spheres, in second variation, and positive where parallel to the atom's spin.", "The finest k-mesh has 729 points, with 43 empty bands and a smearing of 0.1 eV.", "The remaining notes are on the crystal's structure and ground state.", "r²SCAN can give a metal moments that are too large, or that the real one lacks, and can choose the wrong order."], "structure": {"cell": {"a": 6.019}, "sites": [["Ni", "8c", 0.25, 0.25, 0.25], ["Mn", "4a", 0, 0, 0], ["Sn", "4b", 0.5, 0.5, 0.5]], "relaxed_in": "r²SCAN", "starting_structure": "a measured one from the Crystallography Open Database"}, "values": {"anisotropy_constant_MJ_per_m3": null, "spin_magnetisation_T": 0.95, "orbital_moments_μB": {"spins along a": {"Ni": 0.019, "Mn": 0.013}}}, "measured": ["Measured: saturation magnetisation 0.754 T (full Heusler, approximate value)."], "ground_state": {"method": "r²SCAN", "program": "dft", "energy_above_hull_meV_per_atom": 10, "magnetic_order": "ferromagnetic"}, "notes_on_the_results": {"notes": ["Spin–orbit coupling is added to the collinear state by second variation. In r²SCAN the spin moments within atomic spheres are Ni 0.30, Mn 3.85 μB.", "The crystal and its order are cubic, so to second order in the coupling no direction is favoured. The fourth-order constant that is left isn't calculated. In a metal it is usually some hundredths of a MJ/m³, but can be much more where an atom has a large orbital moment."]}, "run_times": {"this_property": ["r²SCAN single point with force-theorem magnetic anisotropy (4 atoms, 9×9×9 k-mesh, spin-polarised): 12 s on 4 vCPUs (AMD EPYC)."]}}